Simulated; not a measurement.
{"formula": "BaMgPdGa", "space_group": "R3m", "property": "electric field gradients and quadrupole couplings", "method": {"name": "r²SCAN", "program": "our DFT code", "known_error": "In our tests on 74 crystals, 83 quadrupole couplings of various elements lay typically 10% from the measured ones, and within 25% four times in five, though small ones can be far off."}, "notes": ["The gradients are for atoms at rest. Vzz is the tensor's principal value of largest size. A coupling is the size of eQVzz/h, for the isotope's tabulated quadrupole moment Q (Stone, IAEA, INDC(NDS)-0833, 2021).", "The gradient at Pd is what is left of large parts that cancel. In our repeats of gradients over 0.3 × 10²¹ V/m² that passed our other checks, our DFT code's and VASP's sizes differed by over a quarter at 3 of 36 sites of Pd and 12 of 55 of Pt."], "caution": "Some of these results are doubtful; see the notes after them.", "values": {"sites": {"Ba": {"Vzz_1e21_V_per_m2": -9.58, "asymmetry": 0.0, "isotope": "137Ba", "quadrupole_coupling_size_MHz": 54.7, "highest_NQR_line_MHz": 27.3}, "Mg": {"Vzz_1e21_V_per_m2": 2.94, "asymmetry": 0.0, "isotope": "25Mg", "quadrupole_coupling_size_MHz": 14.1, "highest_NQR_line_MHz": 4.24}, "Pd": {"Vzz_1e21_V_per_m2": 4.77, "asymmetry": 0.0, "isotope": "105Pd", "quadrupole_coupling_size_MHz": 76.2, "highest_NQR_line_MHz": 22.8}, "Ga": {"Vzz_1e21_V_per_m2": 9.54, "asymmetry": 0.0, "Vzz_axis": "along c", "isotope": "69Ga", "quadrupole_coupling_size_MHz": 39.4, "highest_NQR_line_MHz": 19.7}}}, "structure": {"cell": {"a": 4.5, "c": 18.281}, "sites": [["Ba", "3a", 0, 0, 0], ["Mg", "3a", 0, 0, 0.1855], ["Pd", "3a", 0, 0, 0.4792], ["Ga", "3a", 0, 0, 0.7979]], "relaxed_in": "r²SCAN", "starting_structure": "a calculated one from the Alexandria database"}, "ground_state": {"method": "r²SCAN", "program": "our DFT code", "energy_above_hull_meV_per_atom": 109, "magnetic_order": "none"}, "notes_on_the_results": {"notes": ["By Löwdin's projections, Ga's p orbital along the axis of Vzz holds 0.82 electrons, and the two across it 0.96 each on average. These counts move charge from anions to cations, so they compare only between sites with like neighbours, and to about 0.03 electron. In our tests an imbalance of under 0.2 electron followed the gradient poorly.", "At Ba, Mg and Pd, a coarser mesh of k-points may change the gradient by up to a quarter, or by 0.04 × 10²¹ V/m² where it is small."]}, "run_times": {"this_property": ["Our DFT code, r²SCAN single point with electric field gradients (4 atoms, 10,976 k-points): 33 s on 16 vCPUs (AMD EPYC).", "Our DFT code, r²SCAN single point with electric field gradients (4 atoms, 4,000 k-points): 59 s on 4 vCPUs (Intel Xeon).", "Our DFT code, r²SCAN single point (4 atoms, 2,646 k-points): 57 s on 4 vCPUs (Intel Xeon).", "Together these used 17 vCPU-minutes."]}}